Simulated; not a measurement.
{"formula": "ScTe2", "space_group": "C2/m", "property": "relaxed structure and formation energy", "method": {"name": "r²SCAN+rVV10", "program": "dft", "known_error": "On compounds with a large volume per atom in our tests, it missed measured formation enthalpies by 0.06 eV per atom and volumes by 1.7% on average. Its competing phases and elements may have used one too. Put on one zero, their energies agreed within 0.13 meV per atom in nine of ten, but about one magnetic run in fifty ended in another state."}, "notes": ["A learned potential took the relaxation's first steps, and DFT finished it. No distortion of lower symmetry was looked for, except any that an order of spins or orbitals brings, so the crystal may be unstable against one.", "The values with spin–orbit coupling rest on a further run, with no atom moved. All the others leave it out.", "The hull is built from a list of measured and predicted phases of these elements, in the same method. Most of those were relaxed by a learned potential and then loosely by DFT, which in a few left the potential's cell as it was.", "In our tests the cohesive energies of 22 transition metals missed by 0.4 eV per atom on average, and a compound carries its elements' errors in proportion.", "The states at the Fermi level are averaged over about 0.1 eV.", "A label such as Te1 counts that element's sites, in the structure's order.", "The formation energy is relative to hcp Sc (ferromagnetic in r²SCAN+rVV10, unlike the real metal; the moments lower that metal by about 40 meV per Sc atom) and trigonal Te."], "structure": {"cell": {"a": 10.729, "b": 3.954, "c": 8.73, "beta": 120.95}, "sites": [["Sc", "4i", 0.1619, 0, 0.1921], ["Te", "4i", 0.1426, 0, 0.5339], ["Te", "4i", 0.4116, 0, 0.1095]], "relaxed_in": "r²SCAN+rVV10", "before_relaxation": {"source": "a calculated one from the Alexandria database", "space_group": "C2/m", "cell": {"a": 10.804, "b": 3.935, "c": 8.788, "beta": 120.7}, "sites": [["Sc", "4i", 0.1592, 0, 0.1912], ["Te", "4i", 0.1436, 0, 0.5314], ["Te", "4i", 0.411, 0, 0.1098]]}}, "values": {"formation_energy_eV_per_atom": -1.122, "energy_above_hull_meV_per_atom": 80, "cohesive_energy_eV_per_atom": 4.2, "band_gap_eV": 0.0, "states_at_fermi_level_per_eV_per_atom": 0.15, "unenhanced_sommerfeld_coefficient_mJ_per_K2_per_mol_of_atoms": 0.34, "density_g_per_cm3": 6.28, "volume_Å3_per_atom": 26.47, "magnetic_order": "none", "formation_energy_with_spin_orbit_eV_per_atom": -1.117, "band_gap_with_spin_orbit_eV": 0.0, "states_at_fermi_level_with_spin_orbit_per_eV_per_atom": 0.14, "dimensions_of_bonding": 3, "is_polar": false, "nearest_neighbours_Å": {"Te–Te": 2.8, "Sc–Te": 2.98}, "neighbours": {"Sc": "8 Te at 2.98 to 3.11 Å and 1 Sc at 3.37 Å", "Te1": "3 Te (1 at 2.80 and 2 at 3.31 Å) and 3 Sc (2 at 2.98 and 1 at 3.10 Å)", "Te2": "5 Sc (2 at 3.05 and 3 at 3.11 Å) and 1 Te at 3.31 Å"}, "lowest_mixture_of_other_formulas": [{"formula": "Sc2Te3", "space_group": "Fddd", "share_of_atoms": 0.833, "formation_energy_eV_per_atom": -1.442, "structure_is_from": "the Materials Project"}, {"formula": "Te", "share_of_atoms": 0.167}], "energy_above_that_mixture_meV_per_atom": 80}, "notes_on_the_results": {"notes": ["Through its 8 Te, Sc shares faces with 3 Sc, edges with 6 Sc, and corners with 4 Sc.", "Another structure of this formula, one from Alexandria in space group Immm, lies 24 meV per atom below the crystal. That structure has a formation energy of −1.145 eV per atom and 27.0 Å³ per atom, and is listed with 6 atoms in its primitive cell. On its own mesh of k-points, that structure's gap is zero in r²SCAN+rVV10.", "No lower state came from starting with parallel spins.", "It has no gap, as the valence and conduction bands overlap, by at least 0.38 eV.", "With spin–orbit coupling it has no gap, as the valence and conduction bands overlap by at least 0.28 eV. Without it there is none, as they overlap by at least 0.38 eV. The two overlaps come from different k-points, so a change in them needn't all be the coupling's."]}, "run_times": {"relaxation_and_ground_state": ["The learned potential PET-MAD, first guess at the structure, which DFT may not use (6 atoms): 15 s on 4 vCPUs (AMD EPYC).", "r²SCAN+rVV10 single point, 2 runs (6 atoms): 10 s (240 k-points, light settings) and 14 s (72 k-points, spin-polarised) on 4 vCPUs (AMD EPYC).", "r²SCAN+rVV10 single point, 3 runs (6 atoms): from 9 s (240 k-points, spin-polarised, light settings) to 13 s (640 k-points) on 16 vCPUs (AMD EPYC), summing to 31 s.", "r²SCAN+rVV10 relaxation (6 atoms, 240 k-points, 6 steps): 12 s on 16 vCPUs (AMD EPYC).", "r²SCAN+rVV10 single point with band energies, 2 runs (6 atoms, 300 k-points): 13 s (bands at 386 k-points) and 32 s (bands at 1,356 k-points) on 16 vCPUs (AMD EPYC).", "r²SCAN+rVV10 single point with band energies, 2 runs (6 atoms, 300 k-points): 11 s (bands at 10 k-points) and 12 s (bands at 28 k-points) on 4 vCPUs (AMD EPYC).", "r²SCAN+rVV10 single point with density of states (6 atoms, 135 k-points, 1,080-point k-mesh for the density of states): 9 s on 16 vCPUs (AMD EPYC).", "r²SCAN+rVV10+SOC single point with density of states (6 atoms, 135 k-points, 1,080-point k-mesh for the density of states): 1.8 min on 16 vCPUs (AMD EPYC).", "r²SCAN+rVV10+SOC single point with band energies (6 atoms, 135 k-points, bands at 12 k-points): 12 s on 16 vCPUs (AMD EPYC).", "Together these used 62 vCPU-minutes."]}}